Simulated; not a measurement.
{"formula": "LaAu3Zn2", "space_group": "Cmcm", "property": "Bader charges", "method": {"name": "r²SCAN, with Bader's analysis of the density", "program": "our DFT code", "known_error": "In our tests on over 100 crystals, our DFT code's and VASP's mean charges of an element differed by 0.01 e in the median, and by about 0.3 e at most, in perchlorates, where our DFT code's match a calculation with all the electrons."}, "notes": ["Sites are numbered by element in the order of the structure's list, and are given only where an element's atoms differ by 0.05 e or more.", "A Bader charge is not an oxidation state: in a salt it's usually smaller, and in an alloy it also counts how the atoms share the space.", "Our own script averages the atoms' charges, and gives any maximum of the density on a bond between two like atoms of a non-metal or metalloid to those atoms.", "Electrons between the atoms, as in an electride, count as an atom's unless the density has a maximum there.", "The values leave out spin–orbit coupling."], "structure": {"cell": {"a": 10.279, "b": 8.799, "c": 5.369}, "sites": [["La", "4c", 0, 0.1923, 0.25], ["Au", "4c", 0, 0.5529, 0.25], ["Au", "8g", 0.1769, 0.786, 0.25], ["Zn", "8e", 0.2803, 0, 0]], "relaxed_in": "r²SCAN", "starting_structure": "a calculated one from the Alexandria database"}, "values": {"mean_charges_e": {"La": 1.7, "Au": -0.83, "Zn": 0.39}, "charges_of_unlike_sites_e": {"Au1": -0.68, "Au2": -0.9}, "mean_basin_volumes_Å3": {"La": 23.2, "Au": 23.8, "Zn": 13.4}}, "ground_state": {"method": "r²SCAN", "program": "our DFT code", "energy_above_hull_meV_per_atom": 33, "magnetic_order": "none"}, "run_times": {"this_property": ["Our DFT code, r²SCAN single point with Bader charges (12 atoms, 360 k-points): 56 s on 4 vCPUs (AMD EPYC)."]}}